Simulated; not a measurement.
{"formula": "Co2ZnGa", "space_group": "I4/mmm", "property": "surface energy and work function", "of": {"face": "(1 0 1)", "termination": "half a plane of Zn, with Co at 0.83 Å beneath it as cut"}, "method": {"name": "r²SCAN on a slab", "program": "dft", "known_error": "In our r²SCAN tests on four faces of Fe and Ni, work functions were 0.25 to 1.0 eV too low, and Fe's mean surface energy matched measurement; other magnets' are untested."}, "notes": ["The slab was started in the crystal's magnetic order, and no other was tried at the face.", "The surface stress is rough: in our test on one face of a metal, it went from 0.8 to 1.9 N/m with the mesh and the thickness.", "The moments are sizes, for each element's outermost atoms, however deep those lie. Each is within a sphere whose radius is about 0.4 of its atom's shortest bond, so a change in that bond at the face changes the value by that alone.", "The cut leaves half of one plane on each side, and a face that ends in a whole plane can have very different values.", "The cut breaks 28.1 Co–Zn (2.48 Å), 14.1 Co–Co (2.81 Å), 14.1 Co–Ga (2.48 Å) and 14.1 Zn–Ga (2.81 Å) bonds per nm², for the two new faces together.", "The slab is bare and stoichiometric. A learned potential (PET-OMat) chose its cut and starting positions, from which r²SCAN relaxed it. A reconstruction may have been missed, and no other thickness was tried.", "The remaining notes are on the crystal's structure and ground state.", "r²SCAN puts the magnetic metals Cr, Fe and Co too low in energy beside many of their compounds, so one that has been made can seem unstable, most of all where that element is among its competing phases.", "r²SCAN can give a metal moments that are too large, or that the real one lacks, and can choose the wrong order."], "caution": "The crystal's structure or ground state is in some doubt; see the notes after the results.", "values": {"surface_energy_J_per_m2": 2.06, "work_function_eV": 4.23, "tensile_surface_stress_averaged_over_directions_N_per_m": 0.5, "outer_atoms_move_out_from_slab_middle_A": {"Zn": -0.02}, "moment_within_spheres_of_topmost_atoms_μB": {"Co": {"least": 1.4, "greatest": 1.9}}, "their_moment_within_spheres_in_the_crystal_μB": {"Co": 1.16}}, "structure": {"cell": {"a": 3.971, "c": 5.958}, "sites": [["Co", "4d", 0, 0.5, 0.25], ["Zn", "2a", 0, 0, 0], ["Ga", "2b", 0, 0, 0.5]], "relaxed_in": "r²SCAN", "starting_structure": "a calculated one from the Open Quantum Materials Database", "slab": {"atoms": 64, "thickness_A": 13.2, "surface_cell": {"a": 3.97, "b": 14.32, "gamma": 90.0}}}, "ground_state": {"method": "r²SCAN", "program": "dft", "energy_above_hull_meV_per_atom": 49, "magnetic_order": "antiferromagnetic"}, "notes_on_the_results": {"notes": ["Another cut of this face gives 2.05 J/m², as the mean of its two sides.", "Another cut of this face gives 2.0 J/m², as the mean of its two sides.", "The remaining notes are on the crystal's structure and ground state.", "The crystal's relaxation began in space group Fm-3m with 4 atoms in the primitive cell, and didn't keep that symmetry.", "Against the structure on which the magnetic orders were first compared, the lowest one's relaxation strains the crystal by up to 4.9%."]}, "run_times": {"this_property": ["The learned potential PET-OMat, first guess at the structure, which DFT may not use (8 atoms): 9 s on 4 vCPUs (Intel Xeon).", "The learned potential PET-OMat, screening and relaxations of candidate slabs, 3 runs (at most 96 atoms): from 24 s (1 face) to 2.5 min (14 faces) on 16 vCPUs, summing to 3.6 min.", "r²SCAN relaxation in a fixed cell, 6 runs (spin-polarised, cell with vacuum): from 58 s (16 atoms, 100 k-points, 5 steps) to 10 min (64 atoms, 30 k-points, 5 steps) on 16 vCPUs, summing to 32 min.", "r²SCAN single point, 11 runs (spin-polarised): from 10 s (8 atoms, 2,156 k-points) to 9.4 min (64 atoms, 56 k-points, cell with vacuum) on 16 vCPUs, summing to 23 min.", "Together these used 15 vCPU-hours.", "These runs were for 6 cuts of its faces together."]}}